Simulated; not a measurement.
{"pair": "As–Au", "atomic_numbers": [33, 79], "series": ["Short-range repulsion between As and another atom", "Short-range repulsion between Au and another atom"], "about": "The energy of two neutral atoms as they're pushed together, over that of the separate atoms in the same method. It sets how an ion scatters and slows in plasma etching, sputtering and implantation. Each value is that of the lowest electronic state found with the nuclei at rest. A real collision can be too fast to stay in that state, and can eject electrons, and in a solid the neighbours change the last few eV.", "method": "All-electron calculations in PySCF, spin-unrestricted, with scalar relativity (spin-free X2C), Gaussian nuclei, density fitting and no spin–orbit coupling. The basis is Dyall's uncontracted all-electron triple-zeta one, to which we added even-tempered diffuse functions, and d and f functions in its gaps. It has no counterpoise correction. Of the functionals, r²SCAN is the main one, and only ωB97M-V has a term for dispersion.", "search": "At each distance r²SCAN searched the spins and the numbers of filled σ, π, δ and φ orbitals, in the like double-zeta basis, with real orbitals and the symmetry C2v. It moved one electron at a time, tried the neighbouring distances' configurations and orbitals, and tried opposite spins on the two atoms. The other methods ranked up to twelve of its configurations within 2 eV of its lowest, in that basis. Its own lowest few and each of theirs were then run in the triple-zeta basis, where each method gives its lowest. They all start from r²SCAN's orbitals, so they can miss a state that it puts higher or lacks, as where Hartree–Fock would part the two spins further, or slide into another of the same symmetry. No solution's stability was tested, so one may be a saddle point, and too high. For each free atom, up to eight within 2 eV were run in every method. A d-block atom was also run from every high-spin filling of its s and d orbitals, and of their hybrids. Under about 100 eV, Hartree–Fock then made a like search of its own for the pair, and gives the lower of its two results. MP2 and CCSD(T) weren't run on that search's states.", "correlated_methods": "CCSD(T) is unrestricted MP2 in the triple-zeta basis, plus the difference between CCSD(T) and MP2 in the double-zeta one, without its highest empty orbitals. For the pair it's the lowest over the configurations that are lowest in r²SCAN, ωB97M-V or MP2. A run with an amplitude over 0.6 has broken down, and isn't counted, for the pair or for an atom. CCSD(T) also needs the same Hartree–Fock determinant in both bases. So under 100 eV it isn't given where a jump in the difference between their MP2 correlation energies suggests otherwise, as at about 0.2% of points. MP2 and CCSD(T) correlate the outer 16 of the 112 electrons, and are given only at distances where a gap still lies between those and the rest. In MP2 tests of four heavy pairs that freeze shallow shells, that raised the repulsion by up to 4% at 20 to 110 eV, and by up to 16% at a few eV.", "formulas": "ZBL, Kr–C and Molière aren't calculations of this pair. They're the general screened Coulomb formulas that simulators of sputtering and implantation use, with the last two on Firsov's screening length, as in SDTrimSP's manual (Mutzke et al., report IPP 2019-02).", "numerical_checks": "A sample of 89 pairs was searched again, about twice as widely. Atoms with open d shells are the hardest to search, and there is one such atom in 39 of those pairs, and two in 14. Of the sample's 1845 distances, the second search was over 0.05 eV lower at 5 (at worst by 0.08 eV, for Mg–La at 2.2 Å, or 4% of its energy of 2.11 eV), and the first at 4 (at worst by 0.12 eV, for Br–Zr at 2 Å, or 7.1% of its energy of -1.67 eV). At 24 test geometries of 12 pairs, a much finer grid, exact integrals on the same density, and dropping fewer nearly dependent functions each moved r²SCAN's repulsion by at most 0.004 eV, and at most 0.7%.", "lab_check": "This sort of pair hasn't been checked against measurements, which we have only for pairs of noble gases. Pairs of noble gases missed our check against 26 curves of 14 pairs, which were fitted to the scattering of fast beams between 1954 and 1974, and mostly come from one review (Leonas, Sov. Phys. Usp. 15, 266 (1973)). At the middles of those curves, from 0.4 to 78 eV, r²SCAN's closest approach is off by a mean 5.4% (the mark was 5%, the signed mean is +3.7% and the worst 13%), CCSD(T)'s by 5.4% and the ZBL formula's by 9.7%. In its changes between pairs, of a mean 0.61 Å, r²SCAN is off by 21% (the mark was a third), with the right sign in 219 of the 222 over 0.1 Å.", "free_atoms_in_r²SCAN": {"As": {"spin": 3, "highest_filled_level_eV": -6.31}, "Au": {"spin": 1, "highest_filled_level_eV": -6.33}}, "energies_eV": [{"distance_Å": 0.35, "r²SCAN": 8958.3, "LDA": 8937.9, "PBE0": 8953.0, "ωB97M-V": 8957.6, "Hartree–Fock": 8963.9, "ZBL": 9827.8, "Kr–C": 8870.3, "Molière": 10098.3}, {"distance_Å": 0.4, "r²SCAN": 6155.5, "LDA": 6138.7, "PBE0": 6151.4, "ωB97M-V": 6154.9, "Hartree–Fock": 6160.5, "ZBL": 6768.1, "Kr–C": 6053.3, "Molière": 7208.5}, {"distance_Å": 0.45, "r²SCAN": 4347.5, "LDA": 4333.2, "PBE0": 4344.6, "ωB97M-V": 4347.5, "Hartree–Fock": 4353.4, "ZBL": 4793.0, "Kr–C": 4242.7, "Molière": 5254.5}, {"distance_Å": 0.5, "r²SCAN": 3105.1, "LDA": 3093.0, "PBE0": 3102.9, "ωB97M-V": 3105.4, "Hartree–Fock": 3110.8, "MP2": 3108.5, "CCSD(T)": 3108.8, "ZBL": 3471.8, "Kr–C": 3040.2, "Molière": 3889.6}, {"distance_Å": 0.6, "r²SCAN": 1629.4, "LDA": 1621.4, "PBE0": 1628.3, "ωB97M-V": 1629.9, "Hartree–Fock": 1632.2, "MP2": 1630.0, "CCSD(T)": 1630.3, "ZBL": 1920.0, "Kr–C": 1645.4, "Molière": 2202.3}, {"distance_Å": 0.7, "r²SCAN": 918.6, "LDA": 912.7, "PBE0": 918.2, "ωB97M-V": 919.1, "Hartree–Fock": 921.3, "MP2": 919.5, "CCSD(T)": 919.7, "ZBL": 1119.3, "Kr–C": 939.1, "Molière": 1285.5}, {"distance_Å": 0.8, "r²SCAN": 549.5, "LDA": 544.8, "PBE0": 549.5, "ωB97M-V": 550.1, "Hartree–Fock": 552.8, "MP2": 551.3, "CCSD(T)": 551.5, "ZBL": 678.6, "Kr–C": 556.9, "Molière": 766.6}, {"distance_Å": 0.9, "r²SCAN": 339.9, "LDA": 336.0, "PBE0": 340.2, "ωB97M-V": 340.5, "Hartree–Fock": 343.9, "MP2": 342.3, "CCSD(T)": 342.5, "ZBL": 424.5, "Kr–C": 339.5, "Molière": 464.5}, {"distance_Å": 1.0, "r²SCAN": 212.3, "LDA": 209.1, "PBE0": 212.8, "ωB97M-V": 213.3, "Hartree–Fock": 216.6, "MP2": 214.5, "CCSD(T)": 214.9, "ZBL": 272.5, "Kr–C": 211.2, "Molière": 285.0}, {"distance_Å": 1.1, "r²SCAN": 131.7, "LDA": 128.9, "PBE0": 132.2, "ωB97M-V": 132.6, "Hartree–Fock": 135.7, "MP2": 133.2, "CCSD(T)": 133.8, "ZBL": 179.0, "Kr–C": 133.4, "Molière": 176.6}, {"distance_Å": 1.2, "r²SCAN": 81.45, "LDA": 79.18, "PBE0": 81.97, "ωB97M-V": 82.39, "Hartree–Fock": 85.13, "MP2": 82.56, "CCSD(T)": 83.12, "ZBL": 120.0, "Kr–C": 85.25, "Molière": 110.4}, {"distance_Å": 1.3, "r²SCAN": 50.19, "LDA": 48.27, "PBE0": 50.72, "ωB97M-V": 51.09, "Hartree–Fock": 53.66, "MP2": 51.01, "CCSD(T)": 51.57, "ZBL": 81.94, "Kr–C": 54.97, "Molière": 69.47}, {"distance_Å": 1.4, "r²SCAN": 30.49, "LDA": 28.82, "PBE0": 31.03, "ωB97M-V": 31.37, "Hartree–Fock": 33.86, "MP2": 31.13, "CCSD(T)": 31.69, "ZBL": 56.91, "Kr–C": 35.71, "Molière": 43.98}, {"distance_Å": 1.5, "r²SCAN": 17.95, "LDA": 16.46, "PBE0": 18.48, "ωB97M-V": 18.8, "Hartree–Fock": 21.23, "MP2": 18.48, "CCSD(T)": 19.02, "ZBL": 40.14, "Kr–C": 23.33, "Molière": 27.98}, {"distance_Å": 1.6, "r²SCAN": 9.92, "LDA": 8.59, "PBE0": 10.45, "ωB97M-V": 10.74, "Hartree–Fock": 13.12, "MP2": 10.39, "CCSD(T)": 10.89, "ZBL": 28.7, "Kr–C": 15.32, "Molière": 17.89}, {"distance_Å": 1.8, "r²SCAN": 1.563, "LDA": 0.476, "PBE0": 2.057, "ωB97M-V": 2.318, "Hartree–Fock": 4.511, "MP2": 1.992, "CCSD(T)": 2.374, "ZBL": 15.21, "Kr–C": 6.691, "Molière": 7.389}, {"distance_Å": 2.0, "r²SCAN": -1.614, "LDA": -2.523, "PBE0": -1.173, "ωB97M-V": -0.947, "Hartree–Fock": 0.993, "MP2": -1.169, "CCSD(T)": -0.942, "ZBL": 8.383, "Kr–C": 2.959, "Molière": 3.091}, {"distance_Å": 2.2, "r²SCAN": -2.566, "LDA": -3.347, "PBE0": -2.189, "ωB97M-V": -1.998, "Hartree–Fock": -0.316, "MP2": -2.098, "CCSD(T)": -2.01, "ZBL": 4.758, "Kr–C": 1.323, "Molière": 1.306}], "closest_approach": {"about": "The turning point of a head-on collision with that energy in the centre-of-mass frame, by interpolating each method's energies.", "values": [{"energy_eV": 1, "distance_Å": {"r²SCAN": 1.824, "LDA": 1.778, "PBE0": 1.846, "ωB97M-V": 1.859, "Hartree–Fock": 1.999, "MP2": 1.844, "CCSD(T)": 1.86, "ZBL": 2.79, "Kr–C": 2.27, "Molière": 2.262}, "formulas'_errors_in_%_of_r²SCAN's_distance": {"ZBL": 52.9, "Kr–C": 24.4, "Molière": 24.0}, "of_the_methods_but_Hartree–Fock": {"spread_in_%_of_r²SCAN's_distance": 4.5, "against_ZBL": "all stop the atoms closer together"}}, {"energy_eV": 3, "distance_Å": {"r²SCAN": 1.748, "LDA": 1.714, "PBE0": 1.765, "ωB97M-V": 1.774, "Hartree–Fock": 1.865, "MP2": 1.762, "CCSD(T)": 1.776, "ZBL": 2.369, "Kr–C": 1.997, "Molière": 2.007}, "formulas'_errors_in_%_of_r²SCAN's_distance": {"ZBL": 35.5, "Kr–C": 14.2, "Molière": 14.8}, "of_the_methods_but_Hartree–Fock": {"spread_in_%_of_r²SCAN's_distance": 3.6, "against_ZBL": "all stop the atoms closer together"}}, {"energy_eV": 10, "distance_Å": {"r²SCAN": 1.599, "LDA": 1.578, "PBE0": 1.607, "ωB97M-V": 1.612, "Hartree–Fock": 1.654, "MP2": 1.606, "CCSD(T)": 1.614, "ZBL": 1.94, "Kr–C": 1.703, "Molière": 1.731}, "formulas'_errors_in_%_of_r²SCAN's_distance": {"ZBL": 21.3, "Kr–C": 6.5, "Molière": 8.3}, "of_the_methods_but_Hartree–Fock": {"spread_in_%_of_r²SCAN's_distance": 2.2, "against_ZBL": "all stop the atoms closer together"}}, {"energy_eV": 30, "distance_Å": {"r²SCAN": 1.403, "LDA": 1.392, "PBE0": 1.407, "ωB97M-V": 1.409, "Hartree–Fock": 1.426, "MP2": 1.407, "CCSD(T)": 1.411, "ZBL": 1.587, "Kr–C": 1.441, "Molière": 1.485}, "formulas'_errors_in_%_of_r²SCAN's_distance": {"ZBL": 13.1, "Kr–C": 2.7, "Molière": 5.8}, "of_the_methods_but_Hartree–Fock": {"spread_in_%_of_r²SCAN's_distance": 1.3, "against_ZBL": "all stop the atoms closer together"}}, {"energy_eV": 100, "distance_Å": {"r²SCAN": 1.157, "LDA": 1.152, "PBE0": 1.158, "ωB97M-V": 1.159, "Hartree–Fock": 1.165, "MP2": 1.16, "CCSD(T)": 1.161, "ZBL": 1.247, "Kr–C": 1.164, "Molière": 1.221}, "formulas'_errors_in_%_of_r²SCAN's_distance": {"ZBL": 7.8, "Kr–C": 0.6, "Molière": 5.5}, "of_the_methods_but_Hartree–Fock": {"spread_in_%_of_r²SCAN's_distance": 0.8, "against_ZBL": "all stop the atoms closer together"}}, {"energy_eV": 300, "distance_Å": {"r²SCAN": 0.926, "LDA": 0.924, "PBE0": 0.927, "ωB97M-V": 0.927, "Hartree–Fock": 0.929, "MP2": 0.928, "CCSD(T)": 0.928, "ZBL": 0.978, "Kr–C": 0.926, "Molière": 0.989}, "formulas'_errors_in_%_of_r²SCAN's_distance": {"ZBL": 5.5, "Kr–C": -0.1, "Molière": 6.8}, "of_the_methods_but_Hartree–Fock": {"spread_in_%_of_r²SCAN's_distance": 0.5, "against_ZBL": "all stop the atoms closer together"}}, {"energy_eV": 1000, "distance_Å": {"r²SCAN": 0.684, "LDA": 0.683, "PBE0": 0.684, "ωB97M-V": 0.685, "Hartree–Fock": 0.685, "MP2": 0.685, "CCSD(T)": 0.685, "ZBL": 0.722, "Kr–C": 0.688, "Molière": 0.748}, "formulas'_errors_in_%_of_r²SCAN's_distance": {"ZBL": 5.5, "Kr–C": 0.6, "Molière": 9.3}, "of_the_methods_but_Hartree–Fock": {"spread_in_%_of_r²SCAN's_distance": 0.2, "against_ZBL": "all stop the atoms closer together"}}, {"energy_eV": 3000, "distance_Å": {"r²SCAN": 0.505, "LDA": 0.505, "PBE0": 0.505, "ωB97M-V": 0.505, "Hartree–Fock": 0.505, "MP2": 0.505, "CCSD(T)": 0.505, "ZBL": 0.524, "Kr–C": 0.502, "Molière": 0.545}, "formulas'_errors_in_%_of_r²SCAN's_distance": {"ZBL": 3.7, "Kr–C": -0.6, "Molière": 7.9}, "of_the_methods_but_Hartree–Fock": {"spread_in_%_of_r²SCAN's_distance": 0.1, "against_ZBL": "all stop the atoms closer together"}}]}, "momentum_transfer_cross_section": {"about": "The classical scattering integral of 1 − cos θ over the impact area, at that energy in the centre-of-mass frame, by our own quadrature. A calculated curve counts only where it's positive, so the pair's attraction is left out. The nuclear stopping is the energy that the moving atom loses to one at rest, integrated over the impact area, and so is that area times half its loss in a head-on collision. It's for the elements' mean masses, and leaves out electronic stopping.", "values": [{"energy_eV": 100, "area_Å²": {"r²SCAN": 4.78, "LDA": 4.74, "PBE0": 4.79, "ωB97M-V": 4.8, "Hartree–Fock": 4.85, "MP2": 4.8, "CCSD(T)": 4.81, "ZBL": 5.63, "Kr–C": 4.84, "Molière": 5.26}, "formulas'_errors_in_%_of_r²SCAN's_area": {"ZBL": 17.8, "Kr–C": 1.2, "Molière": 10.0}, "nuclear_stopping": {"As on Au": {"energy_in_the_laboratory_eV": 138, "eV_Å²": {"r²SCAN": 264.0, "ZBL": 311.0}}, "Au on As": {"energy_in_the_laboratory_eV": 363, "eV_Å²": {"r²SCAN": 693.0, "ZBL": 816.0}}}}, {"energy_eV": 300, "area_Å²": {"r²SCAN": 3.17, "LDA": 3.15, "PBE0": 3.17, "ωB97M-V": 3.17, "Hartree–Fock": 3.18, "MP2": 3.18, "CCSD(T)": 3.18, "ZBL": 3.53, "Kr–C": 3.14, "Molière": 3.54}, "formulas'_errors_in_%_of_r²SCAN's_area": {"ZBL": 11.5, "Kr–C": -0.6, "Molière": 11.9}, "nuclear_stopping": {"As on Au": {"energy_in_the_laboratory_eV": 414, "eV_Å²": {"r²SCAN": 523.0, "ZBL": 584.0}}, "Au on As": {"energy_in_the_laboratory_eV": 1089, "eV_Å²": {"r²SCAN": 1380.0, "ZBL": 1530.0}}}}, {"energy_eV": 1000, "area_Å²": {"r²SCAN": 1.8, "LDA": 1.79, "PBE0": 1.79, "ωB97M-V": 1.8, "Hartree–Fock": 1.8, "MP2": 1.8, "CCSD(T)": 1.8, "ZBL": 1.99, "Kr–C": 1.8, "Molière": 2.11}, "formulas'_errors_in_%_of_r²SCAN's_area": {"ZBL": 10.6, "Kr–C": 0.4, "Molière": 17.4}, "nuclear_stopping": {"As on Au": {"energy_in_the_laboratory_eV": 1380, "eV_Å²": {"r²SCAN": 990.0, "ZBL": 1090.0}}, "Au on As": {"energy_in_the_laboratory_eV": 3629, "eV_Å²": {"r²SCAN": 2600.0, "ZBL": 2880.0}}}}, {"energy_eV": 3000, "area_Å²": {"r²SCAN": 0.994, "LDA": 0.992, "PBE0": 0.994, "ωB97M-V": 0.994, "Hartree–Fock": 0.994, "MP2": 0.994, "CCSD(T)": 0.994, "ZBL": 1.09, "Kr–C": 0.995, "Molière": 1.18}, "formulas'_errors_in_%_of_r²SCAN's_area": {"ZBL": 9.2, "Kr–C": 0.0, "Molière": 18.7}, "nuclear_stopping": {"As on Au": {"energy_in_the_laboratory_eV": 4141, "eV_Å²": {"r²SCAN": 1640.0, "ZBL": 1800.0}}, "Au on As": {"energy_in_the_laboratory_eV": 10887, "eV_Å²": {"r²SCAN": 4320.0, "ZBL": 4720.0}}}}]}, "electronic_states": {"about": "In r²SCAN. The screening is the energy as a share of the bare nuclei's repulsion. The spin is the excess of electrons with one spin over those with the other, or 2S. Where S² is well over S(S + 1), the determinant mixes several spin states, and its spin needn't be the true ground state's. Other methods' spins are given where their lowest configuration's differs. A dipole is positive if the second atom's end is. The next configuration's energy is over the lowest's, and is given only where one that was run lies within 1 eV. It has to differ in its numbers of σ, π, δ or φ electrons, or of doubly filled orbitals.", "values": [{"distance_Å": 0.35, "screening": 0.0835, "electrons": "40 σ, 47 π, 20 δ, 5 φ", "spin": 2, "S²": 2.12, "highest_filled_level_eV": -3.49, "dipole_D": -2.37, "next_configuration_eV": 0.37, "starts_tried": 17}, {"distance_Å": 0.4, "screening": 0.0656, "electrons": "40 σ, 48 π, 20 δ, 4 φ", "spin": 0, "S²": 0.0, "highest_filled_level_eV": -4.93, "dipole_D": -2.95, "starts_tried": 15}, {"distance_Å": 0.45, "screening": 0.0521, "electrons": "40 σ, 48 π, 20 δ, 4 φ", "spin": 0, "S²": 0.0, "highest_filled_level_eV": -5.62, "dipole_D": -3.54, "starts_tried": 9}, {"distance_Å": 0.5, "screening": 0.0414, "electrons": "40 σ, 48 π, 20 δ, 4 φ", "spin": 0, "S²": 0.0, "highest_filled_level_eV": -5.48, "dipole_D": -4.15, "starts_tried": 6}, {"distance_Å": 0.6, "screening": 0.026, "electrons": "40 σ, 48 π, 20 δ, 4 φ", "spin": 0, "S²": 0.0, "highest_filled_level_eV": -5.49, "dipole_D": -2.95, "starts_tried": 5}, {"distance_Å": 0.7, "screening": 0.0171, "electrons": "40 σ, 48 π, 20 δ, 4 φ", "spin": 0, "S²": 0.0, "highest_filled_level_eV": -5.75, "dipole_D": -2.4, "starts_tried": 5}, {"distance_Å": 0.8, "screening": 0.0117, "electrons": "40 σ, 48 π, 20 δ, 4 φ", "spin": 0, "S²": 0.0, "highest_filled_level_eV": -6.08, "dipole_D": -1.56, "starts_tried": 6}, {"distance_Å": 0.9, "screening": 0.00815, "electrons": "40 σ, 48 π, 20 δ, 4 φ", "spin": 0, "S²": 0.0, "highest_filled_level_eV": -6.03, "dipole_D": -0.37, "starts_tried": 8}, {"distance_Å": 1.0, "screening": 0.00566, "electrons": "41 σ, 47 π, 20 δ, 4 φ", "spin": 2, "S²": 2.01, "highest_filled_level_eV": -5.18, "dipole_D": -1.11, "next_configuration_eV": 0.73, "starts_tried": 11}, {"distance_Å": 1.1, "screening": 0.00386, "electrons": "42 σ, 46 π, 20 δ, 4 φ", "spin": 2, "S²": 2.01, "highest_filled_level_eV": -5.55, "dipole_D": -1.23, "next_configuration_eV": 0.82, "starts_tried": 11}, {"distance_Å": 1.2, "screening": 0.0026, "electrons": "42 σ, 46 π, 20 δ, 4 φ", "spin": 2, "S²": 2.01, "highest_filled_level_eV": -5.62, "dipole_D": -0.54, "next_configuration_eV": 1.0, "starts_tried": 10}, {"distance_Å": 1.3, "screening": 0.00174, "electrons": "42 σ, 46 π, 20 δ, 4 φ", "spin": 2, "S²": 2.01, "highest_filled_level_eV": -5.46, "dipole_D": -0.01, "next_configuration_eV": 0.99, "starts_tried": 10}, {"distance_Å": 1.4, "screening": 0.00114, "electrons": "42 σ, 46 π, 20 δ, 4 φ", "spin": 2, "S²": 2.01, "highest_filled_level_eV": -5.35, "dipole_D": 0.4, "next_configuration_eV": 0.98, "starts_tried": 12}, {"distance_Å": 1.5, "screening": 0.000717, "electrons": "42 σ, 46 π, 20 δ, 4 φ", "spin": 2, "S²": 2.01, "highest_filled_level_eV": -5.31, "dipole_D": 0.7, "next_configuration_eV": 0.99, "starts_tried": 12}, {"distance_Å": 1.6, "screening": 0.000423, "electrons": "42 σ, 46 π, 20 δ, 4 φ", "spin": 2, "S²": 2.01, "highest_filled_level_eV": -5.3, "dipole_D": 0.91, "starts_tried": 12}, {"distance_Å": 1.8, "screening": 7.49e-05, "electrons": "42 σ, 46 π, 20 δ, 4 φ", "spin": 2, "S²": 2.01, "highest_filled_level_eV": -5.36, "dipole_D": 1.15, "starts_tried": 12}, {"distance_Å": 2.0, "screening": -8.6e-05, "electrons": "42 σ, 46 π, 20 δ, 4 φ", "spin": 2, "S²": 2.01, "highest_filled_level_eV": -5.5, "dipole_D": 1.15, "starts_tried": 12}, {"distance_Å": 2.2, "screening": -0.00015, "electrons": "42 σ, 46 π, 20 δ, 4 φ", "spin": 2, "S²": 2.01, "highest_filled_level_eV": -5.66, "dipole_D": 0.97, "starts_tried": 14}]}, "convergence_with_the_basis": [{"distance_Å": 0.5, "r²SCAN_eV": {"double_zeta": 3135.5, "triple_zeta": 3105.1, "quadruple_zeta": 3100.6}, "triple_over_quadruple_in_%": 0.1}, {"distance_Å": 0.9, "r²SCAN_eV": {"double_zeta": 343.5, "triple_zeta": 339.9, "quadruple_zeta": 338.1}, "triple_over_quadruple_in_%": 0.5}, {"distance_Å": 1.4, "r²SCAN_eV": {"double_zeta": 30.99, "triple_zeta": 30.49, "quadruple_zeta": 30.35}, "triple_over_quadruple_in_%": 0.5}, {"distance_Å": 1.8, "r²SCAN_eV": {"double_zeta": 1.701, "triple_zeta": 1.563, "quadruple_zeta": 1.528}, "triple_over_quadruple_in_%": 2.3}], "against_VASP": {"about": "How close VASP's PAW files can come. These are other runs than those above: r²SCAN without spin and with Fermi smearing of 0.3 eV, for the pair and its atoms, so that both codes treat spin and occupations alike. The values are free energies. VASP had its PBE-made files, a cubic box of 11 Å and the stated cutoff. Its error is against PySCF with all electrons, and includes those of its frozen cores, its overlapping spheres, its cutoff and its box, and that of PySCF's basis. The box's reached 3.5% in tests with Cs, at 3 eV. VASP's error is given as a percentage only where the all-electron repulsion is over 3 eV. A null is a run that didn't converge or finish, as VASP's may not where its spheres overlap far.", "values": [{"distance_Å": 1.1, "all_electrons_eV": 130.7, "VASP_eV": {"As and Au at 400 eV": 79.21, "As_d and Au at 400 eV": 91.0, "As_sv_GW and Au_sv_GW at 900 eV": 131.2}, "error_in_%": {"As and Au at 400 eV": -39.4, "As_d and Au at 400 eV": -30.4, "As_sv_GW and Au_sv_GW at 900 eV": 0.4}}, {"distance_Å": 1.2, "all_electrons_eV": 80.53, "VASP_eV": {"As and Au at 400 eV": 55.6, "As_d and Au at 400 eV": 58.01, "As_sv_GW and Au_sv_GW at 900 eV": 80.5}, "error_in_%": {"As and Au at 400 eV": -31.0, "As_d and Au at 400 eV": -28.0, "As_sv_GW and Au_sv_GW at 900 eV": 0.0}}, {"distance_Å": 1.3, "all_electrons_eV": 49.27, "VASP_eV": {"As and Au at 400 eV": 38.1, "As_d and Au at 400 eV": 37.5, "As_sv_GW and Au_sv_GW at 900 eV": 49.75}, "error_in_%": {"As and Au at 400 eV": -22.7, "As_d and Au at 400 eV": -23.9, "As_sv_GW and Au_sv_GW at 900 eV": 1.0}}, {"distance_Å": 1.4, "all_electrons_eV": 29.58, "VASP_eV": {"As and Au at 400 eV": 24.97, "As_d and Au at 400 eV": 24.05, "As_sv_GW and Au_sv_GW at 900 eV": 30.11}, "error_in_%": {"As and Au at 400 eV": -15.6, "As_d and Au at 400 eV": -18.7, "As_sv_GW and Au_sv_GW at 900 eV": 1.8}}, {"distance_Å": 1.5, "all_electrons_eV": 17.04, "VASP_eV": {"As and Au at 400 eV": 15.28, "As_d and Au at 400 eV": 14.81, "As_sv_GW and Au_sv_GW at 900 eV": 17.37}, "error_in_%": {"As and Au at 400 eV": -10.3, "As_d and Au at 400 eV": -13.1, "As_sv_GW and Au_sv_GW at 900 eV": 2.0}}, {"distance_Å": 1.6, "all_electrons_eV": 9.023, "VASP_eV": {"As and Au at 400 eV": 8.404, "As_d and Au at 400 eV": 8.329, "As_sv_GW and Au_sv_GW at 900 eV": 9.186}, "error_in_%": {"As and Au at 400 eV": -6.9, "As_d and Au at 400 eV": -7.7, "As_sv_GW and Au_sv_GW at 900 eV": 1.8}}, {"distance_Å": 1.8, "all_electrons_eV": 0.713, "VASP_eV": {"As and Au at 400 eV": 0.656, "As_d and Au at 400 eV": 0.77, "As_sv_GW and Au_sv_GW at 900 eV": 0.759}}, {"distance_Å": 2.0, "all_electrons_eV": -2.393, "VASP_eV": {"As and Au at 400 eV": -2.392, "As_d and Au at 400 eV": -2.357, "As_sv_GW and Au_sv_GW at 900 eV": -2.358}}, {"distance_Å": 2.2, "all_electrons_eV": -3.264, "VASP_eV": {"As and Au at 400 eV": -3.255, "As_d and Au at 400 eV": -3.25, "As_sv_GW and Au_sv_GW at 900 eV": -3.231}}, {"distance_Å": 2.4, "all_electrons_eV": -3.205, "VASP_eV": {"As and Au at 400 eV": -3.193, "As_d and Au at 400 eV": -3.194, "As_sv_GW and Au_sv_GW at 900 eV": -3.174}}]}, "run_times": ["a free atom's levels in PySCF, in r²SCAN and then Hartree–Fock, to choose its frozen core, 2 runs (1 atoms): 3 to 28 s each on 16 vCPUs (AMD EPYC, Intel Xeon).", "all-electron runs of a free atom in PySCF: a search of its configurations in r²SCAN, and then LDA, PBE0, ωB97M-V, Hartree–Fock, MP2 and CCSD(T), 2 runs (1 atoms): 23 to 216 s each on 16 vCPUs (AMD EPYC).", "all-electron runs of the pair at each distance in PySCF: a search of its configurations in r²SCAN, and then LDA, PBE0, ωB97M-V, Hartree–Fock, MP2 and CCSD(T) (2 atoms): 2,775 s on 32 vCPUs (AMD EPYC).", "a search of the pair's configurations, in all-electron Hartree–Fock in PySCF (2 atoms): 1,399 s on 32 vCPUs (AMD EPYC).", "all-electron runs of a free atom in PySCF, from each high-spin filling of its s and d orbitals: r²SCAN, LDA, PBE0, ωB97M-V, Hartree–Fock, MP2 and CCSD(T) (1 atoms): 109 s on 16 vCPUs (AMD EPYC).", "all-electron r²SCAN single points without spin in PySCF, of the pair and its atoms (2 atoms): 148 s on 16 vCPUs (AMD EPYC)."]}